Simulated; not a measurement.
{"formula": "C15H14BrNO4", "space_group": "P1", "property": "spin–orbit splittings at the band edges", "method": {"name": "r²SCAN with spin–orbit coupling", "program": "dft", "known_error": "In our tests on 11 semiconductors with no atom heavier than tellurium, r²SCAN's split-off energies were typically 5% under the measured ones (in Carrier and Wei, arXiv:cond-mat/0403409), while its gaps are usually too narrow, and its spin splittings have had only one test against measurement (Sakano et al., arXiv:1205.3005)."}, "notes": ["The bands, and so the gap, were made self-consistent with spin–orbit coupling, with no atom moved.", "Coordinates of k are in the reciprocal axes of the conventional cell.", "The remaining notes are on the crystal's structure and ground state.", "In a crystal of molecules, the gap in r²SCAN+rVV10 was typically 35 to 45% narrower than by G₀W₀ in our tests."], "structure": {"cell": {"a": 6.172, "b": 7.47, "c": 8.001, "alpha": 93.6, "beta": 107.5, "gamma": 108.41}, "sites": [["C", "1a", 0, 0, 0], ["C", "1a", 0.0008, 0.1768, 0.9111], ["C", "1a", 0.1517, 0.1911, 0.3044], ["C", "1a", 0.179, 0.358, 0.0458], ["C", "1a", 0.2537, 0.0032, 0.0079], ["C", "1a", 0.2595, 0.0571, 0.8303], ["C", "1a", 0.3211, 0.3024, 0.2128], ["C", "1a", 0.445, 0.1706, 0.1574], ["C", "1a", 0.4919, 0.6335, 0.6378], ["C", "1a", 0.5608, 0.7748, 0.5392], ["C", "1a", 0.6091, 0.5017, 0.6713], ["C", "1a", 0.7494, 0.7825, 0.4772], ["C", "1a", 0.7999, 0.5128, 0.6089], ["C", "1a", 0.8125, 0.8805, 0.2168], ["C", "1a", 0.8722, 0.6545, 0.5122], ["H", "1a", 0.059, 0.2775, 0.3486], ["H", "1a", 0.2527, 0.1466, 0.4215], ["H", "1a", 0.2839, 0.8682, 0.0216], ["H", "1a", 0.3015, 0.4482, 0.9864], ["H", "1a", 0.3485, 0.6293, 0.691], ["H", "1a", 0.456, 0.4303, 0.3034], ["H", "1a", 0.4729, 0.8797, 0.5142], ["H", "1a", 0.5244, 0.1134, 0.2734], ["H", "1a", 0.5531, 0.3912, 0.7466], ["H", "1a", 0.5933, 0.2511, 0.1137], ["H", "1a", 0.8213, 0.1818, 0.8455], ["H", "1a", 0.8931, 0.4108, 0.6348], ["H", "1a", 0.8553, 0.871, 0.9172], ["H", "1a", 1.0203, 0.6657, 0.4626], ["O", "1a", 0.1044, 0.1528, 0.774], ["O", "1a", 0.3822, 0.0315, 0.7458], ["O", "1a", 0.6697, 0.7305, 0.1211], ["O", "1a", 0.8286, 0.9309, 0.389], ["N", "1a", 0.9734, 0.0224, 0.1731], ["Br", "1a", 0.0057, 0.5208, 0.102]], "relaxed_in": "r²SCAN+rVV10", "starting_structure": "a measured one from the Crystallography Open Database"}, "values": {"r²SCAN_gap_without_the_coupling_eV": 4.57, "r²SCAN_gap_with_the_coupling_eV": 4.57, "valence_top_at": "near k = (−0.5, 0.42, 0.08)", "conduction_bottom_at": "zone-boundary point k = (−0.5, 0.5, 0.5)", "valence_spin_splitting_meV": 8, "valence_spin_splitting_coefficient_α_eV_Å": 0.05, "conduction_spin_splitting_meV": 0, "conduction_spin_splitting_coefficient_α_eV_Å": "under 0.05"}, "ground_state": {"method": "r²SCAN+rVV10", "program": "dft", "energy_above_hull_meV_per_atom": 239, "magnetic_order": "none"}, "notes_on_the_results": {"notes": ["Without the coupling, neither edge is a threefold level that lies clear of the other bands, so no split-off energy is given.", "Spins at the valence edge: the band's two branches lie 8.2 meV apart. The edge lies 0.093 Å⁻¹ from the zone-boundary point k = (0.5, −0.5, 0), where time reversal makes them meet, and 1.6 meV higher than the band there. Near that point they part by 2αk, with a linear coefficient α of 0.05 eV Å along [2 −3 2], under 0.05 roughly along [2 0 −1], and next to nothing at right angles to both. The spins point towards the point or away from it, in a radial pattern, one way where k lies roughly along [0 1 3] and the other way where it lies across that. Their component along any one axis makes up at most 88% of their squared length, with each direction of k weighted by its splitting squared. Rashba's pattern makes up 11% of the spins' squared length, with the same weights.", "Spins at the conduction edge: the band's two branches lie within 1 meV of each other. Near the zone-boundary point k = (−0.5, 0.5, 0.5) they have no splitting that is linear in k, or one with a coefficient under 0.05 eV Å. The fit gives about 0.015, which is too small to be resolved here."]}, "run_times": {"this_property": ["r²SCAN single point, 2 runs (35 atoms): 8 s (36 k-points) and 33 s (120 k-points) on 16 vCPUs.", "r²SCAN single point with band energies, 2 runs (35 atoms, 36 k-points): 9 s (bands at 61 k-points) and 31 s (bands at 146 k-points) on 16 vCPUs.", "r²SCAN+SOC single point with band energies (35 atoms, 36 k-points, with a search for the band edges over many further k-points): 2.0 min on 16 vCPUs (Intel Xeon).", "Together these used 54 vCPU-minutes."]}}